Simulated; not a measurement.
{"formula": "Li2MnF4", "space_group": "P4_322", "property": "effective masses", "method": {"name": "r²SCAN+U without spin–orbit coupling or phonons, as the bare bands' conductivity masses, averaged over each edge's carriers at 300 K", "program": "The DFT code and BoltzTraP2 26.3.1"}, "notes": ["A carrier's mass is the harmonic mean over directions.", "The distance to the next band is the least at one k-point, among the states within 0.1 eV of the edge.", "A density-of-states mass is that of one band with both spins which would hold as many carriers.", "The moments are held in their order, which a real crystal may have lost at 300 K. Another order, even of nearly the same energy, can halve or double a heavy mass.", "These masses can depend strongly on the U, and with the same U two codes differed by a quarter in one of our tests. Real carriers in such a crystal may hop as small polarons, which are left out.", "Coordinates of k are in the reciprocal axes of the conventional cell.", "The remaining notes are on the crystal's structure and ground state.", "In our tests on five chlorides and bromides, the gap in r²SCAN with a U was up to 1.5 eV too narrow. We have tested no fluoride, whose gap may be several eV too narrow.", "r²SCAN+U can choose the wrong magnetic order, or give one to a crystal that really has none."], "caution": "Some of these results are doubtful; see the notes after them.", "structure": {"cell": {"a": 6.008, "c": 8.422}, "sites": [["Li", "4a", 0, 0.2113, 0], ["Li", "4c", 0.2508, 0.2508, 0.625], ["Mn", "4b", 0.5, 0.2223, 0], ["F", "8d", 0.0026, 0.2402, 0.7636], ["F", "8d", 0.247, 0.4771, -0.0006]], "relaxed_in": "r²SCAN+U (U = 1.7 eV on Mn)", "starting_structure": "a calculated one from the Alexandria database"}, "values": {"electron_mass_mₑ": 0.65, "electron_density_of_states_mass_mₑ": 0.41, "effective_density_of_conduction_states_at_300_K_per_cm3": 6.5e+18, "conduction_bottom_at": "Γ", "distance_to_the_next_conduction_band_of_its_spin_eV": 1.79, "distance_to_the_conduction_bottom_of_the_other_spin_eV": 0.72, "hole_mass_mₑ": 17, "hole_masses_by_direction_mₑ": {"in the ab plane": 14, "along c": 32}, "hole_density_of_states_mass_mₑ": 14, "effective_density_of_valence_states_at_300_K_per_cm3": 1.3e+21, "valence_top_at": "near k = (0, 0, 0.25)", "distance_to_the_next_valence_band_of_its_spin_eV": 0.0, "distance_to_the_valence_top_of_the_other_spin_eV": "over 3"}, "ground_state": {"method": "r²SCAN+U", "program": "dft", "energy_above_hull_meV_per_atom": 34, "magnetic_order": "ferromagnetic", "kind_of_order_is_decided_in_this_method": false}, "notes_on_the_results": {"notes": ["The valence band comes within 0.02 eV of its top at Γ too.", "Holes, whose edge lies at a point near k = (0, 0, 0.25): 14.0 mₑ in the ab plane and 31.5 along c, with a harmonic mean of 17.2. Their band comes within 0.02 eV of that edge at Γ, where the gap counts as direct. Their density-of-states mass, that of one band with both spins which would hold as many carriers as all their valleys do, is 14.0 mₑ. At the edge's own wavevector, the next band of its spin lies 0.02 eV lower. Among the states within 0.1 eV of the edge, that vertical distance falls to zero. The other spin's edge lies about 3.20 eV lower.", "The remaining notes are on the crystal's structure and ground state.", "The magnetic order is undecided, since the lowest states are too close to rank with confidence.", "The gap depends on the order: in r²SCAN+U and on the same k-points, another state, with opposed spins and no net moment, has a gap that is 0.34 eV wider."], "on_the_method": {"known_error": "We have no test on magnets or on bands as narrow as its holes', whose masses depend strongly on the functional and the U, and whose real carriers often hop as small polarons."}}, "run_times": {"this_property": ["r²SCAN+U single point with band energies, 5 runs (28 atoms, 144 k-points, spin-polarised): from 40 s (bands at 30 k-points) to 2.9 min (bands at 320 k-points) on 16 vCPUs (Intel Xeon), summing to 7.3 min.", "BoltzTraP2, band interpolation and Boltzmann transport (28 atoms, 9 bands, 162 irreducible k-points): 5 s on 4 vCPUs (Intel Xeon).", "Together these used 2.0 vCPU-hours."]}}